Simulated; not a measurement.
{"series": "Guests put into the same voids of amorphous Ru₅₀Zr₅₀, in which only the guest changes", "guest": "Rh", "host": "amorphous Ru₅₀Zr₅₀", "what": "One extra Rh atom, put in turn into each cell's roomiest void and the roomiest that lies 4.5 Å or more from that, and the lowest way that was found out of the place in which it comes to rest. That can be the site of a host atom, which it has pushed away. These are single hops, often uphill or with neighbours moving too, and not a path across the film.", "method": "Plane-wave PAW DFT in our DFT code, in neutral cells at the host's own lattice, with a Gaussian smearing of 0.1 eV and no vibrational terms. r²SCAN relaxed the atoms to about 0.025 eV/Å, and ran climbing-image elastic bands to 0.06, at the one k-point (¼, ¼, ¼) and without the program's default test that a top has only one unstable direction. Its energies are single points with a search for lower electronic states, on a shifted 2×2×2 mesh, with a smooth cutoff centred on 510 eV, and are extrapolated to no smearing. PBEsol and RPBE have the same structures, scaled to the host's volume in that functional, with no relaxation or search of their own, so a very low barrier can come out negative. They start from r²SCAN's state, or for a foreign guest from V to Ni afresh, with a moment on it.", "search": "The learned potential PET-MAD-S 1.6 let the guest fall, up to six times, to any lower state that it found within 2 Å or behind a barrier under 0.3 eV. It then pulled it in up to 16 directions until it rested in a well 2 Å or more away, and relaxed up to six of those paths. r²SCAN ran up to four of the lowest. From r²SCAN's start, another learned potential then made bands to up to 32 points around the guest, and r²SCAN ran up to three of the lowest. Where r²SCAN met a lower start, both searches proposed again from there, for up to six rounds in all. r²SCAN's lowest band from the last start that moves the guest 1.8 Å or more is given, with any that ends in a well preferred. In 1 of the voids a like guest's result pointed to a much lower path or site, so its path, or its whole structure with this guest in its place, was tried too, with more rounds from any lower start. ", "definitions": "The solution energy is the cell's with the guest, less the host's and that of an atom of the guest's element. Where the host relaxed to a lower state once the guest was taken out, that state is the reference (host_settled_by_eV). The barrier is the path's top over its start, and the top over the element is the sum of those two. Any settling of the glass along the path counts in its top and end. An element's reference is its crystal, relaxed in each functional: face-centred cubic Rh. A rate is (kT/h) exp(−barrier/kT), with that prefactor assumed, for a guest that is already at the start. It ignores the hop back, and so is no rate of diffusion. Neighbours lie within 0.45 Å of the sum of the two covalent radii. Charges and volumes are Bader's, and are null where the program warned of unstable basins at or beside the guest, and for Be, whose charges proved erratic. Moments are Hirshfeld's, and in a host that is otherwise no magnet a small one on the cell alone may be an artefact. atoms_near lists those within 3.6 Å of the guest, by their x, y and z from it in Å. band is at the one k-point, and gives each image's distance of the guest from its start in Å, and its energy in eV. Of the other bands, an unfinished one was usually stopped as too high, so its top is no saddle, and one to no well ends under 0.05 eV below its top. band's_warnings are the program's own codes. estimated_change_at_a_relaxed_volume_eV comes from the pressures and the bulk modulus, and isn't included in any value.", "lab_check": "This missed its check. In 16 scored cases in glasses of metals alone, the main method's mean barrier was on average 48% from the measured activation energy of diffusion (Hahn et al., 1987; Dörner and Mehrer, 1991; Sharma et al., 1994; Faupel et al., 2003; Rigoni et al., 2024), and too low in all, where our mark was 20%. So these single hops' barriers and rates shouldn't be taken for those of long-range diffusion. Changes between guests in one glass were off by a mean of 0.18 eV, or 65% of their measured size, and 8 of the 8 over 0.3 eV had the right sign. Ag's mean barrier in CuZr was 32% over a doubtful measurement that we had set aside beforehand. No solution energy was checked.", "known_errors": "Sites differ, so in nitrides and carbides a case's mean solution energy has a standard error of about 0.24 eV (34% of its typical size), and its mean barrier one of 0.23 eV (18%). In other hosts those are 0.16 eV (26%) and 0.18 eV (16%). A missed path leaves a barrier too high, and a missed site leaves a solution energy too high and usually its barrier too low. A settling of the glass that no run exposed counts as binding, and leaves a solution energy too low. The later rounds of the search lowered the first round's top by over 0.1 eV in 161 of 791 voids. In 5% of hops the motion across the top is chiefly the host's, so the barrier of the guest's own step may differ. In 15 cases, a search twice as hard from another seed moved 90 solution energies by a mean of 0.24 eV (31% of their mean size): 22 down and 14 up by over 0.1 eV, and at worst by 2.0. It moved 88 barriers by a mean of 0.29 eV (22% of their mean size): 22 down and 24 up by over 0.1 eV, and at worst by 2.5. It moved those 15 cases' mean barriers by a mean of 0.16 eV (12% of their mean size). Going from the one k-point to the mesh moved 1309 barriers of voids and vacancies by a mean of 0.05 eV (5% of their mean size), and a 3×3×3 mesh then moved 16 voids' barriers by a mean of 0.02 eV (1% of their mean size). VASP's r²SCAN, on the same structures, differed from 23 barriers by a mean of 0.005 eV (0.5% of their mean size). The test of a top's order left 13 voids' barriers unchanged, 12 of them in metallic glasses. Three more, in trial cells of nitrides, gave no comparison, as the repeat found a lower start. No larger cell was tried.", "the_host": {"cells": "3 periodic cells with no surface, chosen from four or five for a low energy and no strong Bragg peak, though so small a cell can be partly ordered or demixed. Learned potentials quenched them from the melt (NEP89, under 1 GPa, at about 7 and 30 K/ps; PET-MAD-S 1.6 at about 50 K/ps). The learned PET-MAD-S 1.6 annealed each briefly and kept whichever of 570 or more local disturbances, swaps of unlike atoms among them, lowered it, and r²SCAN relaxed it to about zero stress. Such a glass can still settle further, and a deposited film can be more porous, less pure or crystalline.", "atoms_in_a_cell": {"Ru": 50, "Zr": 50}, "in_r²SCAN_without_spin": {"density_g_cm3": 8.82, "one_cell's_rough_bulk_modulus_GPa": 170, "states_at_the_Fermi_level_per_eV_and_atom": 0.71}}, "over_the_voids": {"solution_energy_eV": {"count": 6, "mean": {"r²SCAN": -0.73, "PBEsol": -0.75, "RPBE": -0.72}, "r²SCAN's_range": [-0.94], "r²SCAN's_standard_error": 0.1, "methods'_agreement_beyond_0.05_eV": {"on_each_member's_sign": {"agree": 6, "disagree": 0}, "on_each_pair's_order": {"agree": 10, "disagree": 1, "too_close_to_tell": 4}}}, "barrier_eV": {"count": 6, "mean": {"r²SCAN": 0.91, "PBEsol": 0.95, "RPBE": 0.85}, "r²SCAN's_range": [1.44], "r²SCAN's_standard_error": 0.2, "methods'_agreement_beyond_0.05_eV": {"on_each_member's_sign": {"agree": 6, "disagree": 0}, "on_each_pair's_order": {"agree": 13, "disagree": 0, "too_close_to_tell": 2}}}, "top_over_the_element_eV": {"count": 6, "mean": {"r²SCAN": 0.18, "PBEsol": 0.2, "RPBE": 0.12}, "r²SCAN's_range": [-0.14, 0.57], "r²SCAN's_standard_error": 0.13, "methods'_agreement_beyond_0.05_eV": {"on_each_member's_sign": {"agree": 5, "disagree": 0, "too_close_to_tell": 1}, "on_each_pair's_order": {"agree": 11, "disagree": 3, "too_close_to_tell": 1}}}}, "voids": [{"cell": 1, "took_the_site_of_a_host_atom": "Ru", "solution_energy_eV": {"r²SCAN": -0.94, "RPBE": -0.97}, "barrier_eV": {"r²SCAN": 1.44, "PBEsol": 1.56, "RPBE": 1.45}, "top_over_the_element_eV": {"r²SCAN": 0.51, "PBEsol": 0.48, "RPBE": 0.48}, "end_over_start_eV": {"r²SCAN": 1.28, "PBEsol": 1.4, "RPBE": 1.3}, "log10_of_the_hop's_rate_per_s": {"100 °C": {"r²SCAN": -6.6, "PBEsol": -8.2, "RPBE": -6.7, "spread": 1.6}, "400 °C": {"r²SCAN": 2.3, "PBEsol": 1.5, "RPBE": 2.3, "spread": 0.8}}, "in_r²SCAN": {"start's_distance_from_the_void_Å": 1.9, "at_the_start": {"neighbours": {"Ru": {"count": 4, "shortest_Å": 2.68, "mean_Å": 2.81}, "Zr": {"count": 7, "shortest_Å": 2.67, "mean_Å": 2.95}}, "charge_e": -1.22, "volume_Å³": 20.9, "moment_μB": 0.0, "atoms_near": "Zr 0.63 1.54 2.09; Ru -0.19 -2.57 0.72; Zr 0.66 1.82 -1.92; Ru 1.71 -1.03 1.98; Ru -2.35 0.81 -1.36; Zr -2.59 0.07 1.16; Zr 2.80 0.51 -0.22; Ru -0.80 2.79 -0.01; Zr 1.01 -2.11 -1.92; Zr -1.93 -2.03 -1.15; Zr -0.53 -1.31 3.24; Ru 2.68 -2.32 0.01"}, "host_atoms_displaced_over_1_Å_at_the_start": {"Ru": 1}, "rise_in_the_cell's_pressure_on_insertion_GPa": 1.02, "estimated_change_at_a_relaxed_volume_eV": {"solution_energy": -0.04, "barrier": -0.02}, "at_the_top": {"neighbours": {"Ru": {"count": 5, "shortest_Å": 2.61, "mean_Å": 2.88}, "Zr": {"count": 5, "shortest_Å": 2.51, "mean_Å": 2.83}}, "charge_e": -1.04, "volume_Å³": 20.1, "moment_μB": 0.0, "atoms_near": "Zr -1.14 2.02 -0.97; Zr 1.45 1.67 1.25; Zr -0.78 -2.10 -1.34; Ru 1.01 -2.25 0.86; Ru 0.29 -0.60 2.65; Ru -1.72 -1.86 1.29; Zr 2.29 -0.99 -1.50; Ru -0.40 -0.08 -2.89; Ru 2.99 -0.54 1.29; Ru 1.36 1.70 -2.55; Zr -1.19 1.94 2.76"}, "moving_most_across_the_top": "the guest", "at_the_end": {"neighbours": {"Ru": {"count": 7, "shortest_Å": 2.6, "mean_Å": 2.91}, "Zr": {"count": 4, "shortest_Å": 2.55, "mean_Å": 2.62}}, "charge_e": -1.04, "volume_Å³": 19.1, "moment_μB": 0.0}, "jump_Å": 2.46, "neighbours_left_behind": 6, "other_atoms_that_moved_over_1_Å": ["Zr 1.4"], "band": [[0.0, 0.0], [0.1, 0.12], [0.6, 0.42], [1.3], [1.9, 1.4], [2.2, 1.34], [2.5, 1.25]], "other_bands'_tops_eV": ["1.40", "1.99 (unfinished)", "2.21 (unfinished)", "2.64 (unfinished)"], "moved_with_spin": false, "rise_in_the_cell's_pressure_from_start_to_top_GPa": 0.3}}, {"cell": 1, "solution_energy_eV": {"r²SCAN": -0.83, "PBEsol": -0.8, "RPBE": -0.81}, "barrier_eV": {"r²SCAN": 0.68, "PBEsol": 0.8, "RPBE": 0.68}, "top_over_the_element_eV": {"r²SCAN": -0.14, "PBEsol": 0.0, "RPBE": -0.13}, "end_over_start_eV": {"r²SCAN": 0.31, "PBEsol": 0.38, "RPBE": 0.36}, "log10_of_the_hop's_rate_per_s": {"100 °C": {"r²SCAN": 3.7, "PBEsol": 2.1, "RPBE": 3.7, "spread": 1.6}, "400 °C": {"r²SCAN": 8.0, "PBEsol": 7.2, "RPBE": 8.0, "spread": 0.8}}, "in_r²SCAN": {"start's_distance_from_the_void_Å": 0.7, "at_the_start": {"neighbours": {"Ru": {"count": 2, "shortest_Å": 2.81, "mean_Å": 2.84}, "Zr": {"count": 8, "shortest_Å": 2.54, "mean_Å": 2.91}}, "charge_e": -1.6, "volume_Å³": 22.7, "moment_μB": 0.0, "atoms_near": "Zr 2.36 0.91 0.21; Zr -1.43 -1.68 1.36; Zr -0.35 2.68 -0.50; Zr -2.19 -0.26 -1.70; Ru -0.40 -2.37 -1.45; Ru -0.15 1.63 2.37; Zr 0.92 -0.42 -2.81; Zr 1.96 -2.41 0.19; Zr 1.27 -0.64 2.81; Zr -2.63 1.50 1.44; Ru -0.82 1.84 -2.91; Ru 1.94 2.00 -2.21"}, "host_atoms_displaced_over_1_Å_at_the_start": {}, "rise_in_the_cell's_pressure_on_insertion_GPa": 1.38, "estimated_change_at_a_relaxed_volume_eV": {"solution_energy": -0.07, "barrier": -0.01}, "at_the_top": {"neighbours": {"Ru": {"count": 3, "shortest_Å": 2.49, "mean_Å": 2.83}, "Zr": {"count": 6, "shortest_Å": 2.49, "mean_Å": 2.83}}, "charge_e": -1.32, "volume_Å³": 21.7, "moment_μB": 0.0, "atoms_near": "Zr 1.58 1.92 0.17; Ru -1.38 -1.42 -1.51; Zr 2.01 -1.52 0.67; Zr -2.23 -0.56 1.41; Ru -0.82 2.08 1.70; Zr 0.17 0.64 -2.82; Zr 0.63 0.22 2.87; Ru 1.56 -1.85 -2.06; Zr -2.83 0.80 -1.56; Ru 0.40 -2.75 2.27"}, "moving_most_across_the_top": "the guest", "at_the_end": {"neighbours": {"Ru": {"count": 4, "shortest_Å": 2.57, "mean_Å": 2.79}, "Zr": {"count": 6, "shortest_Å": 2.55, "mean_Å": 2.85}}, "charge_e": -1.19, "volume_Å³": 20.0, "moment_μB": 0.0}, "jump_Å": 2.88, "neighbours_left_behind": 5, "other_atoms_that_moved_over_1_Å": ["Zr 1.4", "Zr 1.0"], "band": [[0.0, 0.0], [0.2, 0.13], [0.7, 0.59], [1.2, 0.76], [1.7, 0.72], [1.9, 0.71], [2.1, 0.58], [2.6, 0.42], [2.9, 0.35]], "other_bands'_tops_eV": ["0.76", "1.51 (unfinished)", "2.09 (unfinished)", "1.27 (unfinished)"], "moved_with_spin": false, "rise_in_the_cell's_pressure_from_start_to_top_GPa": 0.13}}, {"cell": 2, "took_the_site_of_a_host_atom": "Ru", "solution_energy_eV": {"r²SCAN": -0.81, "PBEsol": -0.77, "RPBE": -0.79}, "barrier_eV": {"r²SCAN": 1.38, "PBEsol": 1.54, "RPBE": 1.2}, "top_over_the_element_eV": {"r²SCAN": 0.57, "PBEsol": 0.77, "RPBE": 0.41}, "end_over_start_eV": {"r²SCAN": 0.95, "RPBE": 0.88}, "log10_of_the_hop's_rate_per_s": {"100 °C": {"r²SCAN": -5.7, "PBEsol": -7.9, "RPBE": -3.3, "spread": 4.6}, "400 °C": {"r²SCAN": 2.8, "PBEsol": 1.6, "RPBE": 4.2, "spread": 2.6}}, "in_r²SCAN": {"start's_distance_from_the_void_Å": 2.1, "at_the_start": {"neighbours": {"Ru": {"count": 4, "shortest_Å": 2.83, "mean_Å": 2.97}, "Zr": {"count": 8, "shortest_Å": 2.61, "mean_Å": 3.0}}, "charge_e": -1.48, "volume_Å³": 23.1, "moment_μB": 0.0, "atoms_near": "Zr -0.97 -1.25 2.07; Zr 0.15 0.96 -2.56; Zr -2.72 -0.26 -0.49; Ru 0.32 2.71 0.74; Zr 2.37 1.55 -0.09; Ru -0.30 -1.69 -2.42; Ru -1.72 2.28 -0.91; Zr 1.35 0.50 2.70; Ru -1.54 -2.63 -0.35; Zr 1.14 -2.95 0.14; Zr 2.58 -0.88 -1.96; Zr -2.10 1.93 1.88"}, "host_atoms_displaced_over_1_Å_at_the_start": {"Ru": 2}, "rise_in_the_cell's_pressure_on_insertion_GPa": 1.28, "estimated_change_at_a_relaxed_volume_eV": {"solution_energy": -0.05, "barrier": -0.12}, "at_the_top": {"neighbours": {"Ru": {"count": 2, "shortest_Å": 3.15, "mean_Å": 3.2}, "Zr": {"count": 7, "shortest_Å": 2.63, "mean_Å": 2.79}}, "charge_e": -1.57, "volume_Å³": 23.2, "moment_μB": 0.0, "atoms_near": "Zr 0.04 -2.59 -0.42; Zr -1.09 2.37 0.46; Zr 0.51 0.63 2.56; Zr 1.55 -0.41 -2.19; Zr -2.12 -0.65 1.66; Zr 2.47 -1.19 0.97; Ru 1.07 2.40 -1.74; Zr -1.13 1.27 -2.71; Ru 0.14 -2.07 2.50; Ru -1.35 -1.39 -2.78; Ru -2.69 -2.10 -0.72"}, "moving_most_across_the_top": "the guest", "at_the_end": {"neighbours": {"Ru": {"count": 2, "shortest_Å": 2.71, "mean_Å": 2.85}, "Zr": {"count": 8, "shortest_Å": 2.64, "mean_Å": 2.91}}, "charge_e": -1.71, "volume_Å³": 23.7, "moment_μB": 0.0}, "jump_Å": 2.02, "neighbours_left_behind": 7, "other_atoms_that_moved_over_1_Å": ["Zr 2.7", "Ru 2.2", "Ru 1.5", "Zr 1.2", "Ru 1.2"], "band": [[0.0, 0.0], [0.8, 0.35], [1.0, 0.68], [1.2, 0.84], [1.4, 0.85], [1.4, 1.05], [1.2, 1.18], [1.0, 1.2], [1.3, 1.42], [1.8, 1.26], [2.0, 0.98]], "other_bands'_tops_eV": ["2.39", "2.96", "2.96", "1.69 (to no well)", "3.25 (unfinished)", "3.53 (unfinished)"], "proposed_paths_that_gave_no_band": 1, "moved_with_spin": false, "rise_in_the_cell's_pressure_from_start_to_top_GPa": 1.03}}, {"cell": 2, "solution_energy_eV": {"r²SCAN": -0.5, "PBEsol": -0.43, "RPBE": -0.51}, "barrier_eV": {"r²SCAN": 0.45, "PBEsol": 0.38}, "top_over_the_element_eV": {"r²SCAN": -0.06, "PBEsol": -0.05, "RPBE": -0.14}, "end_over_start_eV": {"r²SCAN": 0.05, "PBEsol": 0.14, "RPBE": 0.07}, "log10_of_the_hop's_rate_per_s": {"100 °C": {"r²SCAN": 6.9, "PBEsol": 7.8, "RPBE": 7.9, "spread": 1.0}, "400 °C": {"r²SCAN": 9.8, "PBEsol": 10.3, "RPBE": 10.4, "spread": 0.6}}, "in_r²SCAN": {"start's_distance_from_the_void_Å": 1.3, "at_the_start": {"neighbours": {"Ru": {"count": 4, "shortest_Å": 2.75, "mean_Å": 2.91}, "Zr": {"count": 7, "shortest_Å": 2.54, "mean_Å": 2.94}}, "charge_e": -1.3, "volume_Å³": 21.3, "moment_μB": 0.0, "atoms_near": "Zr 1.41 -2.10 -0.17; Zr -1.53 1.22 1.70; Ru 0.93 2.44 0.85; Ru -2.67 -0.83 -0.48; Zr -0.33 -0.58 -2.78; Zr 0.41 2.24 -1.79; Ru 1.70 0.67 2.34; Ru 0.10 -1.37 2.75; Zr 2.97 0.91 -0.26; Zr -1.58 -2.51 1.05; Zr -2.76 1.58 -1.37; Ru 2.12 0.24 -2.76"}, "host_atoms_displaced_over_1_Å_at_the_start": {"Zr": 1}, "rise_in_the_cell's_pressure_on_insertion_GPa": 1.35, "estimated_change_at_a_relaxed_volume_eV": {"solution_energy": -0.06, "barrier": -0.01}, "at_the_top": {"neighbours": {"Ru": {"count": 2, "shortest_Å": 2.59, "mean_Å": 2.9}, "Zr": {"count": 7, "shortest_Å": 2.48, "mean_Å": 2.89}}, "charge_e": -1.46, "volume_Å³": 22.6, "moment_μB": 0.0, "atoms_near": "Zr 1.87 -1.59 0.35; Ru -2.43 -0.64 0.60; Zr 0.58 -0.57 -2.53; Zr -0.48 1.09 2.47; Zr 1.23 2.17 -1.21; Zr -2.04 1.73 -0.72; Ru 1.64 2.35 1.43; Zr -0.96 -2.54 1.82; Zr -2.35 -0.96 -2.50"}, "moving_most_across_the_top": "the guest", "at_the_end": {"neighbours": {"Ru": {"count": 2, "shortest_Å": 2.56, "mean_Å": 2.86}, "Zr": {"count": 7, "shortest_Å": 2.63, "mean_Å": 2.78}}, "charge_e": -1.71, "volume_Å³": 22.8, "moment_μB": 0.0}, "jump_Å": 2.88, "neighbours_left_behind": 6, "other_atoms_that_moved_over_1_Å": ["Zr 1.6", "Ru 1.6"], "band": [[0.0, 0.0], [0.1, 0.03], [0.6, 0.31], [1.1, 0.5], [1.5, 0.28], [1.9, 0.01], [2.0, 0.05], [2.2, 0.22], [2.5, 0.22], [2.8, 0.13], [2.9, 0.08]], "band's_warnings": ["neb_end_point"], "other_bands'_tops_eV": ["0.73", "0.89", "0.89", "1.35", "1.16 (unfinished)", "1.37 (unfinished)"], "moved_with_spin": false, "rise_in_the_cell's_pressure_from_start_to_top_GPa": 0.09}}, {"cell": 3, "solution_energy_eV": {"PBEsol": -0.55, "RPBE": -0.42}, "barrier_eV": {"PBEsol": 0.39, "RPBE": 0.36}, "top_over_the_element_eV": {"PBEsol": -0.16, "RPBE": -0.07}, "end_over_start_eV": {"PBEsol": -0.66, "RPBE": -0.63}, "log10_of_the_hop's_rate_per_s": {"100 °C": {"r²SCAN": 8.9, "PBEsol": 7.6, "RPBE": 8.1, "spread": 1.3}, "400 °C": {"r²SCAN": 10.9, "PBEsol": 10.2, "RPBE": 10.5, "spread": 0.7}}, "in_r²SCAN": {"start's_distance_from_the_void_Å": 0.7, "at_the_start": {"neighbours": {"Ru": {"count": 5, "shortest_Å": 2.54, "mean_Å": 2.76}, "Zr": {"count": 6, "shortest_Å": 2.56, "mean_Å": 2.81}}, "charge_e": -1.16, "volume_Å³": 18.6, "moment_μB": 0.0, "atoms_near": "Ru -2.24 0.20 -1.18; Zr 2.01 1.54 -0.30; Zr -0.21 -1.90 -1.87; Ru 2.23 -1.42 0.41; Zr 0.19 -1.34 2.33; Zr -1.02 2.49 0.40; Ru 0.86 1.37 2.23; Ru -1.53 -2.37 0.42; Ru 1.98 -0.46 -2.13; Zr -0.12 1.50 -2.72; Zr -2.83 -0.32 1.26"}, "host_atoms_displaced_over_1_Å_at_the_start": {"Ru": 3}, "rise_in_the_cell's_pressure_on_insertion_GPa": 0.81, "estimated_change_at_a_relaxed_volume_eV": {"solution_energy": -0.02, "barrier": 0.0}, "at_the_top": {"neighbours": {"Ru": {"count": 4, "shortest_Å": 2.62, "mean_Å": 2.93}, "Zr": {"count": 6, "shortest_Å": 2.58, "mean_Å": 2.72}}, "charge_e": -1.41, "volume_Å³": 20.5, "moment_μB": 0.0, "atoms_near": "Zr -0.52 2.51 0.28; Zr 0.28 -1.98 -1.64; Zr 2.35 1.12 -0.25; Ru -2.25 -0.53 -1.24; Zr 0.83 -1.37 2.19; Zr -2.32 -0.54 1.40; Ru 1.22 1.36 2.21; Ru -1.12 -2.63 0.77; Zr 0.25 1.38 -2.72; Ru 2.77 -1.72 0.36; Ru 2.44 -0.68 -2.22"}, "moving_most_across_the_top": "the guest", "at_the_end": {"neighbours": {"Ru": {"count": 3, "shortest_Å": 2.98, "mean_Å": 3.03}, "Zr": {"count": 7, "shortest_Å": 2.56, "mean_Å": 2.77}}, "charge_e": -1.68, "volume_Å³": 22.6, "moment_μB": 0.0}, "jump_Å": 3.3, "neighbours_left_behind": 6, "other_atoms_that_moved_over_1_Å": ["Ru 1.6", "Zr 1.4", "Zr 1.0"], "band": [[0.0, 0.0], [0.1, 0.13], [0.1, 0.11], [0.2, 0.19], [0.6], [1.2, 0.35], [1.3, 0.38], [1.4, 0.3], [2.2, 0.29], [2.9, -0.32], [3.3, -0.59]], "other_bands'_tops_eV": ["0.95", "1.42", "0.82 (unfinished)", "0.92 (unfinished)", "1.17 (unfinished)", "1.49 (unfinished)"], "moved_with_spin": false, "rise_in_the_cell's_pressure_from_start_to_top_GPa": 0.05}}, {"cell": 3, "solution_energy_eV": {"r²SCAN": -0.92, "PBEsol": -0.89, "RPBE": -0.84}, "barrier_eV": {"r²SCAN": 1.2, "PBEsol": 1.05, "RPBE": 1.02}, "top_over_the_element_eV": {"r²SCAN": 0.28, "PBEsol": 0.16, "RPBE": 0.18}, "end_over_start_eV": {"r²SCAN": 0.58, "PBEsol": 0.34, "RPBE": 0.35}, "log10_of_the_hop's_rate_per_s": {"100 °C": {"r²SCAN": -3.3, "PBEsol": -1.3, "RPBE": -0.8, "spread": 2.5}, "400 °C": {"r²SCAN": 4.2, "PBEsol": 5.3, "RPBE": 5.5, "spread": 1.3}}, "in_r²SCAN": {"start's_distance_from_the_void_Å": 0.9, "at_the_start": {"neighbours": {"Ru": {"count": 5, "shortest_Å": 2.6, "mean_Å": 2.94}, "Zr": {"count": 6, "shortest_Å": 2.54, "mean_Å": 2.81}}, "charge_e": -1.25, "volume_Å³": 20.6, "moment_μB": 0.0, "atoms_near": "Zr -0.21 1.39 2.12; Zr 2.28 0.73 -1.00; Ru -0.60 -2.53 -0.11; Zr -1.13 1.94 -1.43; Ru -2.26 -0.73 -1.30; Zr 1.48 -1.74 1.46; Ru 2.30 1.10 1.64; Ru -2.69 1.44 0.66; Zr -0.05 -0.74 -3.05; Zr -2.27 -1.30 1.81; Ru 1.14 2.99 -0.40"}, "host_atoms_displaced_over_1_Å_at_the_start": {"Zr": 1}, "rise_in_the_cell's_pressure_on_insertion_GPa": 0.98, "estimated_change_at_a_relaxed_volume_eV": {"solution_energy": -0.03, "barrier": 0.02}, "at_the_top": {"neighbours": {"Ru": {"count": 5, "shortest_Å": 2.66, "mean_Å": 3.06}, "Zr": {"count": 6, "shortest_Å": 2.5, "mean_Å": 2.77}}, "charge_e": -1.34, "volume_Å³": 21.0, "moment_μB": 0.0, "atoms_near": "Zr 0.78 2.20 -0.89; Zr 2.52 -0.47 -0.41; Ru -2.36 -1.22 0.23; Zr -0.67 -1.17 2.32; Zr -1.70 1.84 1.21; Zr -0.59 -2.25 -1.63; Ru 1.09 -0.59 -2.86; Ru 0.47 -3.01 0.68; Ru 0.71 2.49 1.83; Ru 2.00 -0.67 2.40; Zr -1.67 0.54 -2.69"}, "moving_most_across_the_top": "Ru, 3.2 Å from the guest", "at_the_end": {"neighbours": {"Ru": {"count": 4, "shortest_Å": 2.59, "mean_Å": 2.9}, "Zr": {"count": 7, "shortest_Å": 2.63, "mean_Å": 2.93}}, "charge_e": -1.34, "volume_Å³": 21.4, "moment_μB": 0.0}, "jump_Å": 2.3, "neighbours_left_behind": 6, "other_atoms_that_moved_over_1_Å": ["Ru 1.8", "Ru 1.7", "Zr 1.6", "Zr 1.4", "Zr 1.4", "Zr 1.3", "Zr 1.2"], "band": [[0.0, 0.0], [0.3, 0.16], [1.0, 0.41], [1.6, 0.32], [1.6, 0.76], [1.7, 0.99], [1.8, 1.0], [2.1], [2.1, 0.86], [2.3, 0.58], [2.3, 0.51]], "other_bands'_tops_eV": ["1.28", "1.28 (unfinished)", "1.28 (unfinished)", "1.98 (unfinished)", "2.06 (unfinished)", "2.10 (unfinished)"], "moved_with_spin": false, "rise_in_the_cell's_pressure_from_start_to_top_GPa": -0.36}}], "run_times": ["a search for paths on the learned potential PET-MAD-S 1.6 (101 atoms): 2,963 s on 16 vCPUs (AMD EPYC).", "r²SCAN relaxations and elastic bands in our DFT code, for a guest in a void, 6 runs (101 atoms): 1,179 to 3,923 s each on 16 vCPUs (AMD EPYC, Intel Xeon).", "searches for saddles and their ends with a learned potential, and not DFT, 7 runs (101 atoms): 69 to 161 s each on one shared H100.", "r²SCAN relaxations and elastic bands in our DFT code, for a guest in a void, 10 runs (101 atoms): 51 to 157 s each on one H200.", "searches for lower electronic states, and single points in r²SCAN, PBEsol and RPBE, in our DFT code, 7 runs (100 to 101 atoms): 42 to 144 s each on one H200.", "r²SCAN relaxations and elastic bands in our DFT code, for a guest in a void (101 atoms): 50 s on one H100.", "searches for lower electronic states, and single points in r²SCAN, PBEsol and RPBE, in our DFT code, 2 runs (100 to 101 atoms): 48 to 113 s each on one H100.", "a search for paths on the learned potential PET-MAD-S 1.6, 3 runs (101 atoms): 2,460 to 3,275 s each on 4 vCPUs (AMD EPYC).", "r²SCAN relaxation of an element's crystal in our DFT code (1 atoms): 9 s on 8 vCPUs (AMD EPYC).", "PBEsol relaxation of an element's crystal in our DFT code (1 atoms): 7 s on 8 vCPUs (AMD EPYC).", "RPBE relaxation of an element's crystal in our DFT code (1 atoms): 9 s on 8 vCPUs (AMD EPYC)."]}